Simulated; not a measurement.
{"material": "P6₃/mmc Nb₄AlC₃(0001) on Fd-3m LaNi₂(100)", "family": "joints between two conductors", "design": {"substrate": "LaNi2", "film": "Nb4AlC3", "fit": 1}, "method": "One abrupt interface between two stoichiometric slabs in vacuum, at 0 K, with the film strained to the substrate. Indices are on the axes of each space group's standard setting. Each crystal was relaxed beforehand in r²SCAN+rVV10 in VASP. The learned potential PET-MAD ranked its faces and endings, and with D3 chose the arrangement, and but for magnetic metals and some other magnets set the film's thinning and inner displacements and each slab's far face, which DFT holds as they are. r²SCAN+rVV10 in our DFT code (PAW, 480 eV, dipole correction) relaxed up to 6 Å on each side of the interface, and the same atoms of each slab alone, for up to three pairs of endings. The values are those of the pair with the highest work of separation less the cost of its two cuts, which is the potential's less what the bare slabs gain in DFT.", "check_against_measurements": {"summary": "The works were compared with published values for 30 pairs. The 6 pairs of solid elements, whose values rest on estimated surface energies, were 0.27 J/m² off (root mean square), but the 24 of a metal on a carbide, nitride or boride, mostly measured as liquid drops and then raised by 28% (the median by which the solid metals' calculated surface energies exceed their liquids' measured surface tensions), were 1.3 J/m² too high on average, and their differences hardly beat predicting none (1.15 against 1.26 J/m²). The work functions of 41 faces, nearly all of elements, were 0.31 eV off, and 0.11 eV too low on average. Works between other compounds, and the distance, are unchecked. About a fifth of the library was added after this comparison: most of its magnets, ordered alloys and semimetals, every crystal of over 24 atoms, and those with Pr, Nd or a noble gas.", "properties": {"work of separation": {"bar": "missed, with an error in a change of 1.18 J/m², against a bar of 0.45 and 1.44 for predicting no change", "least_change_taken_as_resolved": "1.45 J/m²"}, "contact potential": {"bar": "missed, with an error in a change of 0.41 eV, against a bar of 0.30 and 0.82 for predicting no change", "least_change_taken_as_resolved": "0.45 eV"}}}, "warnings": ["Nothing tests how far the two crystals would react in time, or whether this interface could be grown. Other faces, endings or oxygen contents can give very different values."], "caution": "Some of these results are doubtful; see the notes after them.", "substrate": {"formula": "LaNi2", "space_group": "Fd-3m", "lattice_lengths_A": [7.277, 7.277, 7.277], "face": "(100)", "cells_in_the_ending": 1, "outer_planes_before_relaxing": "Ni₂, La at 0.9 Å, Ni₂ at 1.8 Å, La at 2.7 Å", "on_the_relaxed_bare_face": "each element's outermost atom lies at a depth of 0.0 Å for La and 0.0 Å for Ni", "bare_work_function_eV": 3.47}, "film": {"formula": "Nb4AlC3", "space_group": "P6_3/mmc", "lattice_lengths_A": [3.135, 3.135, 24.262], "face": "(0001)", "cells_in_the_ending": 1, "outer_planes_before_relaxing": "Al, Nb at 2.3 Å", "on_the_relaxed_bare_face": "each element's outermost atom lies at a depth of 0.0 Å for Al, 2.2 Å for Nb and 3.4 Å for C", "note": "The lattice lengths are the unstrained crystal's, and the bare levels the strained film's.", "bare_work_function_eV": 4.26}, "fit": "15 cells of Nb₄AlC₃(0001) on 5 of LaNi₂(100), with [7-5-20] along [01-3], in 132.4 Å² and 225 atoms; the film is strained by +3.8% and −0.1% in the plane and −1.3% along its normal", "values": {"work_of_separation_J_per_m2": 3.4, "shortest_distance_across_A": 2.3, "contact_potential_eV": 0.78}, "standard_errors": {}, "definitions": {"work_of_separation_J_per_m2": "The energy to part the interface into two relaxed slabs, with the film still strained.", "shortest_distance_across_A": "The shortest distance between an atom of the substrate and one of the film.", "contact_potential_eV": "The film's work function less the substrate's, on the bare faces that join."}, "search": ["the learned potential PET-MAD, with D3's dispersion, relaxed 128 placings of 6 pairs of endings, and has a work of separation of 3.39 J/m² for this one", "LaNi₂ ends, before relaxing and in one cell of its face, in Ni₂, La at 0.9 Å, Ni₂ at 1.8 Å, La at 2.7 Å", "Nb₄AlC₃ ends, before relaxing and in one cell of its face, in Al, Nb at 2.3 Å"], "other_endings": ["in the same DFT with Nb₄AlC₃ ending in Nb, C at 1.2 Å, Nb at 2.5 Å, which ranks 0.10 J/m² behind: contact potential +1.12 eV and work of separation 3.26 J/m², with a bare work function of 4.60 eV for Nb₄AlC₃ and Nb–Ni nearest across (its joined cell's furthest atom, of Ni, moved 0.87 Å)", "in the same DFT with LaNi₂ ending in La, Ni₂ at 0.9 Å, La at 1.8 Å, Ni₂ at 2.7 Å and Nb₄AlC₃ ending in Nb, C at 1.2 Å, Nb at 2.5 Å, which ranks 0.51 J/m² behind: contact potential +2.00 eV and work of separation 2.72 J/m², with a bare work function of 2.59 eV for LaNi₂, a bare work function of 4.60 eV for Nb₄AlC₃ and Nb–Ni nearest across (its joined cell's furthest atom, of La, moved 2.97 Å; less sure, for a rearranged joined cell, a rearranged bare slab and the start of a reaction or of mixing)"], "bonding": "shortest distance across 2.30 Å (Al–Ni, the film's atom first); contacts within 1.17 times their covalent radii and 0.7 Å of both atoms' shortest: Al–Ni 22.7 per nm² at 2.30–2.83 Å, Al–La 3.0 per nm² at 3.02–3.29 Å, Nb–La 0.8 per nm² at 3.76 Å", "structure": {"cell_A": [[5.145, 10.291, 0.0], [-10.291, 5.145, 0.0], [0.0, 0.0, 38.4]], "symbols": "La Ni Ni La Ni Ni La Ni Ni La Ni Ni La Ni Ni La Ni Ni La Ni Ni La Ni Ni La Ni Ni La Ni Ni La Ni Ni La Ni Ni La Ni Ni La Ni Ni La Ni Ni La Ni Ni La Ni Ni La Ni Ni La Ni Ni La Ni Ni La Ni Ni La Ni Ni La Ni Ni La Ni Ni La Ni Ni La Ni Ni La Ni Ni La Ni Ni La Ni Ni La Ni Ni La Ni Ni La Ni Ni La Ni Ni La Ni Ni La Ni Ni Nb C Nb C Nb C Nb Al Nb C Nb C Nb C Nb Al Nb C Nb C Nb C Nb Al Nb C Nb C Nb C Nb Al Nb C Nb C Nb C Nb Al Nb C Nb C Nb C Nb Al Nb C Nb C Nb C Nb Al Nb C Nb C Nb C Nb Al Nb C Nb C Nb C Nb Al Nb C Nb C Nb C Nb Al Nb C Nb C Nb C Nb Al Nb C Nb C Nb C Nb Al Nb C Nb C Nb C Nb Al Nb C Nb C Nb C Nb Al Nb C Nb C Nb C Nb Al", "substrate_atoms": 105, "positions_from_the_learned_potential_A": [[-2.57, 5.13, 7.61], [-5.15, 9.04, 8.7], [-5.15, 6.39, 8.7], [-2.57, 7.71, 9.47], [-1.34, 5.14, 10.36], [-3.81, 5.14, 10.36], [-5.14, 7.72, 11.3], [-2.57, 6.44, 12.19], [-2.57, 9.0, 12.19], [-5.15, 5.15, 13.09], [-3.86, 7.72, 14.0], [-1.29, 7.72, 14.0], [-2.58, 5.09, 14.93], [-5.08, 8.96, 15.76], [-5.08, 6.4, 15.82], [-2.49, 7.7, 16.72], [-1.23, 5.06, 17.57], [-3.83, 5.04, 17.62], [-4.96, 7.41, 18.82], [-2.46, 6.15, 19.37], [-2.66, 9.11, 19.2], [-2.57, 10.28, 7.61], [-5.15, 14.18, 8.7], [-5.15, 11.53, 8.7], [-2.57, 12.85, 9.47], [-1.34, 10.29, 10.36], [-3.81, 10.29, 10.36], [-5.14, 12.86, 11.3], [-2.57, 11.58, 12.19], [-2.57, 14.14, 12.19], [-5.15, 10.29, 13.09], [-3.86, 12.86, 14.0], [-1.29, 12.86, 14.0], [-2.56, 10.31, 14.95], [-5.14, 14.16, 15.82], [-5.11, 11.63, 15.76], [-2.67, 12.87, 16.79], [-1.27, 10.34, 17.61], [-3.98, 10.28, 17.53], [-5.25, 13.04, 19.0], [-2.85, 11.5, 19.26], [-7.88, 4.16, 19.39], [-7.72, 5.13, 7.61], [0.0, 3.89, 8.7], [-0.0, 1.24, 8.7], [-7.72, 7.71, 9.47], [-6.49, 5.14, 10.36], [-8.95, 5.14, 10.36], [0.0, 2.57, 11.3], [-7.72, 6.44, 12.19], [-7.72, 9.0, 12.19], [0.0, 0.0, 13.09], [-9.0, 7.72, 14.0], [-6.43, 7.72, 14.0], [-7.72, 5.09, 14.91], [-0.0, 3.81, 15.76], [-0.01, 1.32, 15.8], [-7.54, 7.68, 16.63], [-6.44, 5.14, 17.58], [-9.05, 5.24, 17.57], [0.27, 2.73, 18.66], [-7.62, 6.53, 19.38], [-7.49, 9.13, 19.04], [-7.72, 10.28, 7.61], [0.0, 9.04, 8.7], [-0.0, 6.39, 8.7], [2.57, 7.71, 9.47], [-6.49, 10.29, 10.36], [1.34, 5.14, 10.36], [0.0, 7.72, 11.3], [2.57, 6.44, 12.19], [2.57, 9.0, 12.19], [-0.0, 5.15, 13.09], [1.29, 7.72, 14.0], [-6.43, 12.86, 14.0], [2.58, 5.16, 14.9], [-0.01, 9.01, 15.84], [-0.02, 6.44, 15.79], [2.59, 7.79, 16.67], [-6.34, 10.33, 17.38], [1.31, 5.12, 17.39], [0.02, 7.48, 18.86], [2.62, 6.31, 19.04], [2.38, 9.06, 19.26], [2.57, 10.28, 7.61], [-5.15, 3.89, 8.7], [-0.0, 11.53, 8.7], [-2.57, 2.56, 9.47], [3.81, 10.29, 10.36], [1.34, 10.29, 10.36], [-5.14, 2.57, 11.3], [-2.57, 1.29, 12.19], [-2.57, 3.85, 12.19], [-0.0, 10.29, 13.09], [-3.86, 2.57, 14.0], [-1.29, 2.57, 14.0], [2.56, 10.37, 14.94], [-5.17, 3.82, 15.84], [-0.03, 11.63, 15.84], [-2.61, 2.57, 16.89], [3.88, 10.28, 17.57], [1.19, 10.33, 17.58], [-5.35, 2.8, 18.91], [2.63, 11.44, 19.33], [-2.52, 3.69, 19.56], [-5.1, 5.04, 30.79], [-3.27, 4.7, 29.71], [-3.85, 6.42, 28.36], [-5.1, 5.07, 27.08], [-3.27, 4.75, 25.78], [-3.89, 6.5, 24.48], [-5.13, 5.1, 23.43], [-3.72, 5.09, 21.14], [-4.41, 8.12, 30.79], [-2.58, 7.79, 29.71], [-3.16, 9.51, 28.36], [-4.42, 8.15, 27.08], [-2.61, 7.84, 25.74], [-3.19, 9.52, 24.39], [-4.48, 8.18, 23.19], [-2.51, 7.79, 21.13], [-3.72, 11.21, 30.79], [-1.9, 10.88, 29.71], [-2.47, 12.6, 28.36], [-3.73, 11.24, 27.08], [-1.91, 10.9, 25.73], [-2.47, 12.62, 24.48], [-3.7, 11.27, 23.28], [-1.48, 10.56, 20.91], [-2.7, 2.98, 30.79], [-0.87, 2.64, 29.71], [-1.44, 4.37, 28.36], [-2.7, 3.01, 27.08], [-0.87, 2.69, 25.75], [-1.43, 4.42, 24.48], [-2.75, 3.12, 23.34], [-1.25, 2.39, 21.2], [-2.01, 6.07, 30.79], [-0.18, 5.73, 29.71], [-0.76, 7.45, 28.36], [-2.02, 6.1, 27.08], [-0.17, 5.77, 25.72], [-0.76, 7.48, 24.45], [-2.09, 6.13, 23.35], [-1.03, 5.08, 20.99], [-1.32, 9.15, 30.79], [0.5, 8.82, 29.71], [-0.07, 10.54, 28.36], [-1.33, 9.18, 27.08], [0.49, 8.85, 25.75], [-0.1, 10.61, 24.46], [-1.31, 9.19, 23.31], [0.8, 9.19, 21.24], [-0.64, 12.24, 30.79], [1.19, 11.91, 29.71], [-4.53, 3.34, 28.36], [-0.65, 12.27, 27.08], [1.16, 11.97, 25.78], [-4.58, 3.36, 24.48], [-0.67, 12.29, 23.24], [1.31, 11.89, 21.23], [-0.29, 0.92, 30.79], [-8.76, 5.73, 29.71], [0.96, 2.31, 28.36], [-0.3, 0.95, 27.08], [-8.78, 5.77, 25.78], [0.95, 2.36, 24.44], [-0.32, 0.97, 23.35], [-9.16, 5.56, 21.05], [0.39, 4.01, 30.79], [-8.07, 8.82, 29.71], [1.64, 5.39, 28.36], [0.38, 4.04, 27.08], [-8.08, 8.87, 25.71], [1.64, 5.41, 24.4], [0.33, 4.06, 23.25], [1.61, 5.06, 20.89], [1.08, 7.1, 30.79], [2.9, 6.76, 29.71], [2.33, 8.48, 28.36], [1.07, 7.12, 27.08], [2.91, 6.77, 25.71], [2.34, 8.47, 24.46], [1.05, 7.14, 23.25], [2.77, 7.39, 21.09], [1.76, 10.18, 30.79], [3.59, 9.85, 29.71], [-2.13, 1.28, 28.36], [1.76, 10.21, 27.08], [3.61, 9.88, 25.78], [-2.13, 1.37, 24.52], [1.8, 10.28, 23.45], [3.48, 10.01, 21.16], [-7.5, 7.1, 30.79], [-5.67, 6.76, 29.71], [-6.25, 8.48, 28.36], [-7.51, 7.12, 27.08], [-5.68, 6.84, 25.75], [-6.28, 8.53, 24.42], [-7.53, 7.04, 23.34], [-6.87, 8.25, 21.07], [-6.81, 10.18, 30.79], [-4.99, 9.85, 29.71], [-5.56, 11.57, 28.36], [-6.82, 10.21, 27.08], [-5.0, 9.88, 25.7], [-5.56, 11.6, 24.37], [-6.84, 10.23, 23.2], [-4.41, 9.99, 20.82], [-6.13, 13.27, 30.79], [-4.3, 12.93, 29.71], [-4.87, 14.66, 28.36], [-6.13, 13.3, 27.08], [-4.3, 12.95, 25.74], [-4.87, 14.68, 24.48], [-6.13, 13.36, 23.3], [-2.79, 12.89, 21.14], [-3.04, 14.3, 30.79], [-6.36, 3.67, 29.71], [-6.93, 5.39, 28.36], [-3.05, 14.33, 27.08], [-6.38, 3.68, 25.75], [-6.93, 5.43, 24.58], [-8.16, 4.1, 23.37], [-6.52, 5.23, 21.13]], "relaxed_positions_A": [[-2.57, 5.13, 7.61], [-5.15, 9.04, 8.7], [-5.15, 6.39, 8.7], [-2.57, 7.71, 9.47], [-1.34, 5.14, 10.36], [-3.81, 5.14, 10.36], [-5.14, 7.72, 11.3], [-2.57, 6.44, 12.19], [-2.57, 9.0, 12.19], [-5.15, 5.15, 13.09], [-3.86, 7.72, 14.0], [-1.29, 7.72, 14.0], [-2.57, 5.04, 14.96], [-5.11, 8.97, 15.76], [-5.1, 6.39, 15.8], [-2.5, 7.67, 16.69], [-1.2, 5.09, 17.61], [-3.88, 5.02, 17.59], [-5.02, 7.47, 18.75], [-2.53, 6.16, 19.34], [-2.75, 9.04, 19.24], [-2.57, 10.28, 7.61], [-5.15, 14.18, 8.7], [-5.15, 11.53, 8.7], [-2.57, 12.85, 9.47], [-1.34, 10.29, 10.36], [-3.81, 10.29, 10.36], [-5.14, 12.86, 11.3], [-2.57, 11.58, 12.19], [-2.57, 14.14, 12.19], [-5.15, 10.29, 13.09], [-3.86, 12.86, 14.0], [-1.29, 12.86, 14.0], [-2.54, 10.36, 14.99], [-5.18, 14.24, 15.76], [-5.16, 11.59, 15.71], [-3.03, 12.93, 16.89], [-1.33, 10.25, 17.57], [-3.98, 10.27, 17.52], [-5.2, 12.58, 19.8], [-2.78, 11.44, 19.28], [-7.87, 4.12, 19.44], [-7.72, 5.13, 7.61], [0.0, 3.89, 8.7], [0.0, 1.24, 8.7], [-7.72, 7.71, 9.47], [-6.49, 5.14, 10.36], [-8.95, 5.14, 10.36], [0.0, 2.57, 11.3], [-7.72, 6.44, 12.19], [-7.72, 9.0, 12.19], [0.0, 0.0, 13.09], [-9.0, 7.72, 14.0], [-6.43, 7.72, 14.0], [-7.7, 5.12, 14.94], [0.01, 3.84, 15.79], [0.01, 1.35, 15.81], [-7.6, 7.74, 16.68], [-6.44, 5.13, 17.57], [-9.08, 5.26, 17.63], [0.26, 2.85, 18.78], [-7.64, 6.48, 19.33], [-7.5, 9.27, 19.18], [-7.72, 10.28, 7.61], [0.0, 9.04, 8.7], [0.0, 6.39, 8.7], [2.57, 7.71, 9.47], [-6.49, 10.29, 10.36], [1.34, 5.14, 10.36], [0.0, 7.72, 11.3], [2.57, 6.44, 12.19], [2.57, 9.0, 12.19], [0.0, 5.15, 13.09], [1.29, 7.72, 14.0], [-6.43, 12.86, 14.0], [2.55, 5.2, 14.92], [0.02, 8.99, 15.84], [0.01, 6.47, 15.81], [2.73, 7.81, 16.8], [-6.35, 10.37, 17.44], [1.3, 5.19, 17.48], [-0.06, 7.61, 18.91], [2.55, 6.48, 19.15], [2.62, 9.09, 19.21], [2.57, 10.28, 7.61], [-5.15, 3.89, 8.7], [0.0, 11.53, 8.7], [-2.57, 2.56, 9.47], [3.81, 10.29, 10.36], [1.34, 10.29, 10.36], [-5.14, 2.57, 11.3], [-2.57, 1.29, 12.19], [-2.57, 3.85, 12.19], [0.0, 10.29, 13.09], [-3.86, 2.57, 14.0], [-1.29, 2.57, 14.0], [2.54, 10.35, 14.95], [-5.19, 3.8, 15.81], [-0.04, 11.61, 15.83], [-2.55, 2.49, 16.93], [3.98, 10.36, 17.66], [1.13, 10.3, 17.67], [-5.43, 2.56, 18.61], [2.59, 11.52, 19.44], [-2.62, 3.76, 19.51], [-5.17, 4.86, 30.9], [-3.34, 4.53, 29.82], [-3.92, 6.25, 28.47], [-5.18, 4.89, 27.19], [-3.35, 4.57, 25.91], [-3.95, 6.28, 24.61], [-5.18, 4.88, 23.47], [-3.75, 5.12, 21.17], [-4.49, 7.95, 30.9], [-2.66, 7.61, 29.82], [-3.23, 9.33, 28.47], [-4.49, 7.98, 27.19], [-2.68, 7.65, 25.87], [-3.26, 9.37, 24.53], [-4.52, 7.97, 23.36], [-2.6, 7.65, 21.21], [-3.8, 11.04, 30.9], [-1.97, 10.7, 29.82], [-2.55, 12.42, 28.47], [-3.81, 11.06, 27.19], [-1.99, 10.73, 25.85], [-2.54, 12.46, 24.57], [-3.8, 11.12, 23.34], [-1.71, 10.32, 21.07], [-2.77, 2.8, 30.9], [-0.94, 2.47, 29.82], [-1.52, 4.19, 28.47], [-2.78, 2.83, 27.19], [-0.93, 2.51, 25.88], [-1.48, 4.25, 24.61], [-2.79, 2.91, 23.53], [-1.35, 2.44, 21.3], [-2.08, 5.89, 30.9], [-0.26, 5.55, 29.82], [-0.83, 7.28, 28.47], [-2.09, 5.92, 27.19], [-0.26, 5.59, 25.86], [-0.84, 7.3, 24.58], [-2.13, 5.97, 23.45], [-1.02, 5.13, 21.0], [-1.4, 8.98, 30.9], [0.43, 8.64, 29.82], [-0.15, 10.36, 28.47], [-1.41, 9.01, 27.19], [0.43, 8.67, 25.83], [-0.14, 10.39, 24.55], [-1.43, 9.01, 23.42], [0.91, 10.15, 20.49], [-0.71, 12.06, 30.9], [1.11, 11.73, 29.82], [-4.61, 3.16, 28.47], [-0.72, 12.09, 27.19], [1.1, 11.74, 25.87], [-4.64, 3.17, 24.62], [-0.71, 12.08, 23.37], [1.18, 12.65, 21.25], [-0.37, 0.74, 30.9], [-8.83, 5.55, 29.82], [0.88, 2.13, 28.47], [-0.38, 0.77, 27.19], [-8.85, 5.58, 25.88], [0.88, 2.18, 24.58], [-0.38, 0.83, 23.42], [-9.09, 5.62, 21.12], [0.32, 3.83, 30.9], [-8.15, 8.64, 29.82], [1.57, 5.22, 28.47], [0.31, 3.86, 27.19], [-8.15, 8.68, 25.84], [1.58, 5.24, 24.55], [0.28, 3.89, 23.33], [1.63, 5.21, 21.03], [1.0, 6.92, 30.9], [2.83, 6.58, 29.82], [2.25, 8.3, 28.47], [1.0, 6.95, 27.19], [2.84, 6.61, 25.83], [2.25, 8.33, 24.54], [0.96, 6.92, 23.39], [2.3, 7.8, 21.21], [1.69, 10.01, 30.9], [3.52, 9.67, 29.82], [-2.21, 1.1, 28.47], [1.68, 10.03, 27.19], [3.5, 9.7, 25.86], [-2.23, 1.13, 24.59], [1.7, 10.07, 23.34], [3.67, 10.04, 21.15], [-7.57, 6.92, 30.9], [-5.75, 6.58, 29.82], [-6.32, 8.3, 28.47], [-7.58, 6.95, 27.19], [-5.76, 6.62, 25.87], [-6.34, 8.34, 24.56], [-7.6, 6.9, 23.45], [-7.16, 8.1, 21.12], [-6.89, 10.01, 30.9], [-5.06, 9.67, 29.82], [-5.64, 11.39, 28.47], [-6.89, 10.03, 27.19], [-5.07, 9.71, 25.83], [-5.64, 11.43, 24.5], [-6.88, 10.03, 23.32], [-4.51, 9.62, 21.07], [-6.2, 13.09, 30.9], [-4.37, 12.76, 29.82], [-4.95, 14.48, 28.47], [-6.21, 13.12, 27.19], [-4.39, 12.78, 25.83], [-4.97, 14.52, 24.57], [-6.22, 13.19, 23.38], [-2.27, 12.9, 21.17], [-3.11, 14.12, 30.9], [-6.43, 3.5, 29.82], [-7.01, 5.22, 28.47], [-3.12, 14.15, 27.19], [-6.45, 3.51, 25.86], [-7.01, 5.22, 24.62], [-8.26, 3.92, 23.4], [-6.48, 5.28, 21.12]], "largest_force_eV_per_A": 0.069}, "notes_on_the_results": {"warnings": ["The joined cell has rearranged, moving an atom of La in LaNi₂ by 1.3 Å and an atom of Al in Nb₄AlC₃ by 2.1 Å, and another search could end elsewhere."]}, "run_times": ["structure search with the learned potential PET-MAD and D3 (225 atoms): 906 s on 16 vCPUs (AMD EPYC).", "r²SCAN+rVV10 relaxation of a slab in our DFT code, 10 runs (105 to 225 atoms): 188 to 4,044 s each on 16 vCPUs (Intel Xeon).", "r²SCAN+rVV10 single point of a slab in our DFT code, 3 runs (225 atoms): 620 to 886 s each on 60 vCPUs (AMD EPYC, Intel Xeon).", "r²SCAN+rVV10 single point of a slab in our DFT code, 4 runs (105 to 120 atoms): 155 to 553 s each on 16 vCPUs (Intel Xeon)."]}